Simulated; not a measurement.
{"formula": "C14H12O3", "space_group": "P-1", "property": "effective masses", "method": {"name": "r²SCAN+rVV10 without spin–orbit coupling or phonons, as the bare bands' conductivity masses, averaged over each edge's carriers at 300 K", "program": "The DFT code and BoltzTraP2 26.3.1"}, "notes": ["A carrier's mass is the harmonic mean over directions.", "The distance to the next band is the least at one k-point, among the states within 0.1 eV of the edge.", "A density-of-states mass gives the effective density of states at 300 K, and can lie under the conductivity mass where a band isn't parabolic.", "Values are capped at 50 mₑ. A heavier mass is only rough, and the interpolation's noise can make it far too light.", "The remaining notes are on the crystal's structure and ground state.", "In a crystal of molecules, the gap in r²SCAN+rVV10 was typically 35 to 45% narrower than by G₀W₀ in our tests."], "structure": {"cell": {"a": 7.164, "b": 7.399, "c": 11.843, "alpha": 95.95, "beta": 96.78, "gamma": 115.46}, "sites": [["C", "2i", 0.0288, 0.0578, 0.1756], ["C", "2i", 0.0269, 0.8008, 0.3803], ["C", "2i", 0.07, 0.6703, 0.7962], ["C", "2i", 0.0718, 0.3156, 0.5397], ["C", "2i", 0.0918, 0.8594, 0.7767], ["C", "2i", 0.0975, 0.2225, 0.7252], ["C", "2i", 0.0696, 0.4381, 0.1353], ["C", "2i", 0.1753, 0.1671, 0.1083], ["C", "2i", 0.1889, 0.3552, 0.0877], ["C", "2i", 0.2854, 0.4476, 0.5638], ["C", "2i", 0.2576, 0.9389, 0.4035], ["C", "2i", 0.3118, 0.3491, 0.7501], ["C", "2i", 0.3178, 0.093, 0.0632], ["C", "2i", 0.4067, 0.4622, 0.6683], ["H", "2i", 0.0215, 0.6952, 0.542], ["H", "2i", 0.0851, 0.5848, 0.1189], ["H", "2i", 0.1659, 0.6093, 0.7586], ["H", "2i", 0.2048, 0.9457, 0.7261], ["H", "2i", 0.297, 0.4366, 0.0335], ["H", "2i", 0.2896, 0.0941, 0.3929], ["H", "2i", 0.326, -0.0567, 0.4915], ["H", "2i", 0.3565, 0.5394, 0.5008], ["H", "2i", 0.337, 0.8879, 0.3433], ["H", "2i", 0.4001, 0.3608, 0.8336], ["H", "2i", 0.426, 0.4369, 0.3124], ["H", "2i", 0.4625, 0.8463, 0.0253], ["O", "2i", 0.0047, 0.8697, 0.189], ["O", "2i", 0.3204, 0.9322, 0.0795], ["O", "2i", 0.4485, 0.2173, 0.0045]], "relaxed_in": "r²SCAN+rVV10", "starting_structure": "a measured one from the Crystallography Open Database"}, "values": {"electron_mass_mₑ": 4.0, "electron_masses_by_direction_mₑ": {"at 3° from a": 1.7, "at 8° from the normal to the ac plane": 7.8, "at 3° from the normal to the ab plane": 33}, "electron_density_of_states_mass_mₑ": 4.1, "effective_density_of_conduction_states_at_300_K_per_cm3": 2.1e+20, "conduction_bottom_at": "Γ", "distance_to_the_next_conduction_band_eV": 0.2, "hole_mass_mₑ": 10, "hole_masses_by_direction_mₑ": {"at 13° from the normal to the ac plane": 4.7, "at 6° from a": 16, "at 2° from the normal to the ab plane": "over 50"}, "hole_density_of_states_mass_mₑ": 6.8, "effective_density_of_valence_states_at_300_K_per_cm3": 4.4e+20, "valence_top_at": "Γ", "distance_to_the_next_valence_band_eV": 0.14}, "ground_state": {"method": "r²SCAN+rVV10", "program": "dft", "energy_above_hull_meV_per_atom": 187, "magnetic_order": "none"}, "notes_on_the_results": {"notes": ["Holes, whose edge lies at Γ: 4.67 mₑ at 13° from the normal to the ac plane, 15.5 at 6° from a and 68 at 2° from the normal to the ab plane, with a harmonic mean of 10.2. Their density-of-states mass, with all bands and valleys, is 6.77 mₑ. At the edge's own wavevector, the next band lies 0.37 eV lower. Among the states within 0.1 eV of the edge, that vertical distance falls to about 0.14 eV.", "The remaining notes are on the crystal's structure and ground state.", "Its volume ends 7% smaller and its cell's c ends 7% shorter than in the measured structure from which it began. The calculation leaves out thermal and zero-point expansion."], "on_the_method": {"known_error": "We have no test on crystals of molecules or on bands as narrow as its electrons' and holes', whose masses depend strongly on the functional, and whose real carriers often hop as small polarons."}}, "run_times": {"this_property": ["r²SCAN+rVV10 single point with band energies, 4 runs (58 atoms, 18 k-points): from 26 s (bands at 62 k-points) to 67 s (bands at 320 k-points) on 16 vCPUs (Intel Xeon), summing to 3.2 min.", "BoltzTraP2, band interpolation and Boltzmann transport (58 atoms, 5 bands, 312 irreducible k-points): 4 s on 4 vCPUs (AMD EPYC).", "Together these used 52 vCPU-minutes."]}}